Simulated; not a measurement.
{"fragment": "AlI3", "formula": "AlI3", "covered_by": "Br*, 9 in the cell, or 7.7 a nm²", "face": "Al₃Sc(111)", "about": "Part of a network of reactions for the thermal atomic layer deposition of Al3Sc on itself. The slab was cut from the crystal at rev-vdW-DF2's lattice (a = 4.094 Å), and is 7.3 Å thick, with its lowest 50% of atoms held and Al and Sc outermost. In rev-vdW-DF2 it had the lowest surface energy of 9 endings of 5 low-index faces that aren't polar, each in its smallest cell, at chemical potentials midway between those of the film's equilibria with its two neighbouring solids. In rev-vdW-DF2's tests of this slab with Cl, CO and an adatom, a finer k-mesh than the energies' moved an energy of adsorption by up to 0.03 eV (2.3%), a wider cell (where the site was the same) by 0.04 eV (2.8%), and more held layers by 0.11 eV (7.6%), where the percentages are of those energies' mean size.", "method": "Plane-wave PAW DFT in our DFT code. rev-vdW-DF2 made the structures and vibrations, from starts that learned potentials proposed, and r²SCAN+rVV10, optB88-vdW and RPBE are single points on those structures. optB88-vdW is close kin to rev-vdW-DF2, so their agreement shows little. RPBE has no dispersion, so it binds large fragments too weakly, to the slab and to each other. A star marks what is adsorbed. Energies are electronic, with no zero-point energy unless they say so. PET-MAD ran with D3 dispersion. The slab is Al48Sc16, with its lowest 32 atoms held, in a cell of 1.16 nm² by 25 Å, with a dipole correction. Its k-mesh is 2×2 shifted for structures and 3×3 shifted for energies, which are extrapolated from a Gaussian smearing of 0.2 eV. Each energy had a search for lower electronic states. rev-vdW-DF2's also tested for a magnet, and the other methods have spin only where it found one. In a bond or a structure the slab's atoms are marked (s) and the layer's (l), and z is from the slab's highest atom under the layer alone. Atoms count as bonded within 1.22 times the sum of their covalent radii plus 0.1 Å, and hollows of different stacking aren't told apart. Wavenumbers are with the slab held still, so by the reduced mass the stretch of a bond to one of its atoms is too low, by up to about half where that atom is much the lighter. The layer is held still too, so the stretch of a heavy atom's bond to one of its light atoms can be several times too low. The layer's copies are spectators, and whatever the equation names is added to them. Every structure has that same count, which stay whole on the slab but are arranged anew, and its energy is taken against the layer alone, as its own search arranged it, which needn't be the lowest way. What is added can squeeze the spectators into the rest of a small cell, which can cost more than on a wide face at this coverage. Only a metal atom that is added, bare or in a complex, may bond to spectators, and not if one of its ligands is their like. Any other bond to one counts as another species, and so as another step. Whether such a layer would form, or last at a process's temperature, isn't tested here.", "the_layer_alone_in_rev-vdW-DF2": {"copies_by_their_bonds": {"Br to 1 Al and 1 Sc": 6, "Br to 2 Al and 1 Sc": 3}}, "known_errors": ["Against 9 binding energies of H, O and small molecules on Ru, Rh and Ir, derived from measurements, the mean absolute error was 0.33 eV (29% of the mean size) in rev-vdW-DF2, 0.49 (43%) in r²SCAN+rVV10, 0.33 (29%) in optB88-vdW and 0.29 (25%) in RPBE. In rev-vdW-DF2, all of them were too strong. RPBE's error is mostly that of NH₃ and two alkanes, which it binds too weakly or not at all. In rev-vdW-DF2, 7 differences between them of over 0.2 eV (0.61 on average) were 25% off, and 100% had the right sign. So rev-vdW-DF2 missed our pass mark (0.2 eV and 25%, with differences under 50% off and 85% right in sign). Trends between faces are barely tested. No measured case had a halogen, a precursor or a large ligand, or was on Mo or a compound.", "In all 26 whole reactions that were checked against tabulated enthalpies (of metal halides, carbonyls and RuO₄), all four methods put the way from the gaseous precursor to the film too far uphill, by a mean 1.6 to 1.9 eV a molecule (47% to 57% of the mean size). Their spread doesn't show this error, and how it's shared among the steps is unknown.", "That check is of clean faces. Among spectators only two values were checked, water's binding among O on Ru and CO's barrier to burning among O on Rh (with 0.44 of a layer, against the measured 0.5), and the mean absolute error was 0.18 eV (20% of the mean size) in rev-vdW-DF2, 0.33 (37%) in r²SCAN+rVV10, 0.18 (21%) in optB88-vdW and 0.27 (30%) in RPBE. These are too few for a pass.", "A lower arrangement may exist. A fragment that is no step's reactant has seldom had such a start.", "Of 161 random states and tops on covered faces, a search twice as long from another seed found one lower by over 0.1 eV for 29 (18%), by 1.12 eV at most, and only a higher one for 25. It found one for 1 of the 2 that had none.", "In 14 random cases with no spin in the narrower cells, VASP's r²SCAN+rVV10 gave the saddles' heights over their two ends within 0.008 eV of this program's on average (1.0% of their mean size), and 0.04 eV at worst."], "search": "The learned potential PET-MAD relaxed 56 starts, and then 32 changes to the lowest. The starts brought the free molecule down onto the layer or into a hole in it, or took its poses from the clean face, so a lower form may lie behind a barrier. Some were set aside, as a spectator rose out of contact with the slab (2 starts); it broke up (1 start). Another learned potential relaxed the lowest again. DFT relaxed 4 of the proposed structures.", "reaction": "AlI3(g) → AlI3*", "its_energy_eV": {"covered": {"rev-vdW-DF2": -0.68, "r²SCAN+rVV10": -0.75, "optB88-vdW": -0.85, "RPBE": 0.25, "range": "1.10 eV, 174% of their mean size (0.17 eV without RPBE)", "signs": "differ, but only by RPBE's"}, "clean": {"rev-vdW-DF2": -2.52, "r²SCAN+rVV10": -2.53, "optB88-vdW": -2.54, "RPBE": -1.27}}, "rise_from_the_clean_face_eV": {"rev-vdW-DF2": 1.84, "r²SCAN+rVV10": 1.79, "optB88-vdW": 1.69, "RPBE": 1.52, "range": "0.32 eV, 19% of their mean size (0.15 eV without RPBE)", "signs": "agree"}, "in_rev-vdW-DF2": {"bonded": "it lies clear of the slab; Al to a spectator's Br", "bonded_on_the_clean_face": "Al to 2 Al and 1 Sc; I to 1 Sc (×3)", "bonds_to_the_slab_Å": "none, and the nearest contact is 5.07 Å", "own_bonds_Å": {"Al1–I2": 2.51, "Al1–I3": 2.5, "Al1–I4": 2.51}, "bader_charge_e": 0.05, "bader_charges_e": {"Al1": 2.07, "I2": -0.67, "I3": -0.68, "I4": -0.67}, "work_function_eV": {"the_layer_alone": 4.85, "with_it": 5.62}, "wavenumbers_cm-1": "11 13 20 36 38 42 63 64 124 188 372 378", "to_the_nearest_spectators_Å": ["Al1–Br(l) 2.64", "I3–Br(l) 3.86", "I4–Br(l) 3.93"], "structure_Å": "Al1 0.00 0.00 4.80; I2 2.42 -0.16 5.45; I3 -1.38 -2.09 4.96; I4 -1.23 2.13 5.31; Br(l) 0.37 0.35 2.21; Br(l) -0.90 -4.61 2.08; Br(l) -0.04 3.94 2.03"}, "notes": ["AlI3* is bound differently on the clean face (Al to 2 Al and 1 Sc; I to 1 Sc (×3)), so the two faces' values are of unlike states."], "run_times": ["a search for a fragment's layers with the learned potential PET-MAD (80 atoms): 1,519 s on 16 vCPUs (AMD EPYC).", "anneals by molecular dynamics, and relaxations with a learned potential, and not DFT (73 atoms): 122 s on one shared H100.", "relaxations with a learned potential, and not DFT, 2 runs (73 to 77 atoms): 1 s each on one shared H100.", "rev-vdW-DF2 relaxation of a slab in our DFT code, 8 runs (73 to 77 atoms): 41 to 94 s each on 16 vCPUs (AMD EPYC, Intel Xeon).", "rev-vdW-DF2 single point on a slab in our DFT code, with a search for lower electronic states, 5 runs (73 to 77 atoms): 13 to 463 s each on 16 vCPUs (AMD EPYC, Intel Xeon).", "a search for a fragment's poses with the learned potential PET-MAD (68 atoms): 763 s on 16 vCPUs (AMD EPYC).", "a search for a fragment's poses among spectators with the learned potential PET-MAD (77 atoms): 609 s on 16 vCPUs (Intel Xeon).", "r²SCAN+rVV10 single point on a slab in our DFT code, with a search for lower electronic states, 3 runs (73 to 77 atoms): 126 to 343 s each on 16 vCPUs (Intel Xeon).", "optB88-vdW single point on a slab in our DFT code, with a search for lower electronic states, 3 runs (73 to 77 atoms): 25 to 63 s each on 16 vCPUs (AMD EPYC, Intel Xeon).", "RPBE single point on a slab in our DFT code, with a search for lower electronic states, 3 runs (73 to 77 atoms): 17 to 60 s each on 16 vCPUs (AMD EPYC, Intel Xeon).", "rev-vdW-DF2 force constants of an adsorbate by finite differences in our DFT code (77 atoms): 225 s on 16 vCPUs (AMD EPYC).", "rev-vdW-DF2 relaxation with a molecule's height held in our DFT code, with the learned potential PET-MAD choosing the steps (77 atoms): 55 s on 16 vCPUs (AMD EPYC)."]}